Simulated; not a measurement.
{"formula": "ScFe4B2", "space_group": "Cmmm", "property": "Bader charges", "method": {"name": "r²SCAN, with Bader's analysis of the density", "program": "our DFT code", "known_error": "In our tests on over 100 crystals, our DFT code's and VASP's mean charges of an element differed by 0.01 e in the median, and by about 0.3 e at most, in perchlorates, where our DFT code's match a calculation with all the electrons."}, "notes": ["A Bader charge is not an oxidation state: in a salt it's usually smaller, and in an alloy it also counts how the atoms share the space.", "Our own script averages the atoms' charges, and gives any maximum of the density on a bond between two like atoms of a non-metal or metalloid to those atoms.", "Electrons between the atoms, as in an electride, count as an atom's unless the density has a maximum there.", "The remaining notes are on the crystal's structure and ground state.", "r²SCAN puts the magnetic metals Cr, Fe and Co too low in energy beside many of their compounds, so one that has been made can seem unstable, most of all where that element is among its competing phases.", "r²SCAN can give a metal moments that are too large, or that the real one lacks, and can choose the wrong order."], "structure": {"cell": {"a": 3.617, "b": 13.267, "c": 3.151}, "sites": [["Sc", "2a", 0, 0, 0], ["Fe", "4i", 0, 0.3265, 0], ["Fe", "4j", 0, 0.1735, 0.5], ["B", "4j", 0, 0.4329, 0.5]], "relaxed_in": "r²SCAN", "starting_structure": "a calculated one from the Alexandria database"}, "values": {"mean_charges_e": {"Sc": 1.61, "Fe": 0.04, "B": -0.88}, "mean_basin_volumes_Å3": {"Sc": 9.3, "Fe": 11.3, "B": 10.4}}, "ground_state": {"method": "r²SCAN", "program": "our DFT code", "energy_above_hull_meV_per_atom": 99, "magnetic_order": "ferromagnetic"}, "run_times": {"this_property": ["Our DFT code, r²SCAN single point with Bader charges (7 atoms, 1,152 k-points, spin-polarised): 30 s on 16 vCPUs (AMD EPYC)."]}}